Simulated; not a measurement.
{"formula": "Tb3CuSnS7", "space_group": "P6_3", "property": "point defect", "of": {"defect": "Al on Sn's site"}, "method": {"name": "HSE06 supercell at one k-point, with the atoms held where r²SCAN left them after a search in PBEsol, and corrected for its size", "program": "VASP 6.6.1, with our DFT code for the band gap and the permittivities, and pydefect 0.10.1 for the correction", "known_error": "Only two deep acceptors' levels were checked, which were 0.06 and 0.13 eV deeper than measured; it binds localised holes less deeply than our study in r²SCAN, by up to 2 eV in the widest gaps."}, "notes": ["Charges from +1 to −1 were calculated, in a supercell of 48 atoms whose images lie 9.8 Å apart. There, at one mean-value k-point, away from Γ, VASP relaxed ten defect structures with PBEsol, and then, with r²SCAN, the best at each charge that the defect held. A relaxation stops, often at its first step in the second functional, once it is predicted to gain under 4 meV more in the first or 8 meV in the second, and that gain is counted. One that runs out of steps may have up to 50 meV left. The size correction (after Kumagai and Oba) uses a static permittivity of 14.5 to 15.6 by axis.", "Only the nearest neighbours are listed, so longer bonds may be left out.", "The remaining notes are on the crystal's structure and ground state.", "Tb is calculated as trivalent, with its 4f electrons held in the core, so their moment and levels are left out. Its PAW file is pslibrary's, regenerated with an added f projector that was set by agreement with VASP.", "r²SCAN puts Cu's and Ag's filled d levels too high, so such a compound's gap is typically 0.6 to 1.1 eV too narrow, and can close.", "The ground state's values with spin–orbit coupling are our DFT code's without it, plus the changes that VASP finds in r²SCAN, since our DFT code can't add it with our PAW files that hold 4f electrons in the core."], "caution": "Some of these results are doubtful; see the notes after them.", "values": {"host_band_gap_eV": 2.56, "stable_charges": [0, -1], "further_charges_may_be_stable": true, "transition_levels": [{"charges": "0/-1", "above_valence_band_eV": null, "below_conduction_band_eV": null}]}, "structure": {"cell": {"a": 9.756, "c": 6.251}, "sites": [["Tb", "6c", 0.1522, 0.3601, 0], ["Cu", "2a", 0, 0, 0.1122], ["Sn", "2b", "1/3", "2/3", 0.4342], ["S", "2b", "1/3", "2/3", 0.815], ["S", "6c", 0.0829, 0.5615, 0.2555], ["S", "6c", 0.1152, 0.2604, 0.5802]], "relaxed_in": "r²SCAN", "starting_structure": "a calculated one from the Materials Project"}, "ground_state": {"method": "r²SCAN", "program": "our DFT code", "energy_above_hull_meV_per_atom": 1, "magnetic_order_without_4f_moments": "none"}, "notes_on_the_results": {"notes": ["VASP then ran HSE06 on two of the defect's structures and on the perfect cell, with the atoms held. Those are the states that were stable in r²SCAN or might become so, and the hybrid hasn't tested any other charge. The valence-band top is the perfect cell's highest level, moved by r²SCAN's step from its k-point to the true top, and the gap of 2.6 eV is HSE06's by our DFT code. These values leave out spin–orbit coupling, which hardly changes the ground state's gap. The 4f electrons of Tb are held in the core, so any band edge, level or trapping that they would bring is left out.", "A carrier is widely spread in the hybrid. In so small a cell its exchange with itself and the size correction then make its level too deep, so that isn't settled. In our tests such acceptors came out 0.15 to 0.35 eV deeper than measured.", "As the Fermi level rises through the gap, the defect's charge goes from 0 to −1. (0/−1) isn't settled, and came out 0.33 eV above the valence-band top and 2.23 eV below the conduction-band bottom. No positive state was found to be stable in the gap (but no starting structure put a second hole into the first one's distortion).", "Counting from the valence-band top, the study from r²SCAN's energies, in the same gap, has (0/−1) at 0.43 eV. That study's energy at a charge of 0 isn't plain r²SCAN's, whose self-interaction tends to spread a carrier. The trapped hole's energy is taken from its orbital, as calculated in the same structure without that carrier.", "At a charge of −1, it has 4 S at 2.25 Å, where Sn had 4 S at 2.40 Å. At a charge of 0, with one unpaired electron and 41% of the atoms' spin on one Cu, it has 4 S at 2.26 Å, where Sn had 4 S at 2.40 Å.", "At a charge of 0 a carrier has a wide orbital, which in so small a cell gains up to 0.13 eV too much by exchange with itself, so it may be bound that much less. With self-interaction taken out, the study in r²SCAN traps a hole 0.43 eV from the valence-band top, at a charge of 0. Methods can differ by half an eV or more on such a carrier, even on one structure.", "HSE06 often makes so wide a gap too narrow, by a few tenths of an eV or, in the widest, by over 2 eV, so levels may lie further from one edge or both than is given, and one just inside the true gap may be missed."]}, "run_times": {"this_property": ["Our DFT code, r²SCAN single point (24 atoms, 36 k-points): 23 s on 4 vCPUs (AMD EPYC).", "Our DFT code, HSE06 single point with band energies (24 atoms, 36 k-points, bands at 1 k-point): 4.8 min on 16 vCPUs (AMD EPYC).", "Our DFT code, r²SCAN single point with band energies (24 atoms, 45 k-points, bands at 4 k-points): 35 s on 4 vCPUs (AMD EPYC).", "Our DFT code, r²SCAN DFPT Γ-point phonons, permittivity and Born charges with their ground state (24 atoms, 45 k-points, 288-point k-mesh for the field's response in a reduced basis): 32 min on 16 vCPUs (AMD EPYC).", "pydefect, finite-size charge corrections, 15 runs: 2 to 3 s each on 4 vCPUs (Intel Xeon), summing to 31 s.", "Its runs, timed or not, include those on the perfect crystal, and the semilocal search for the defect's structures."]}}